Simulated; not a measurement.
{"formula": "In2O3", "space_group": "R-3", "property": "Bader charges", "method": {"name": "r²SCAN, with Bader's analysis of the density", "program": "our DFT code", "known_error": "In our tests on over 100 crystals, our DFT code's and VASP's mean charges of an element differed by 0.01 e in the median, and by about 0.3 e at most, in perchlorates, where our DFT code's match a calculation with all the electrons."}, "notes": ["Sites are numbered by element in the order of the structure's list, and are given only where an element's atoms differ by 0.05 e or more.", "A Bader charge is not an oxidation state: in a salt it's usually smaller, and in an alloy it also counts how the atoms share the space.", "Our own script averages the atoms' charges, and gives any maximum of the density on a bond between two like atoms of a non-metal or metalloid to those atoms.", "The remaining notes are on the crystal's structure and ground state.", "The gap of an oxide of Zn, Cd, In or tetravalent Sn in r²SCAN is often half the real one."], "caution": "The crystal's structure or ground state is in some doubt; see the notes after the results.", "structure": {"cell": {"a": 5.551, "c": 15.132}, "sites": [["In", "3a", 0, 0, 0], ["In", "3b", 0, 0, 0.5], ["In", "6c", 0, 0, 0.202], ["O", "18f", 0.0182, 0.3077, 0.0935]], "relaxed_in": "r²SCAN", "starting_structure": "a calculated one from the Alexandria database"}, "values": {"mean_charges_e": {"In": 1.94, "O": -1.3}, "charges_of_unlike_sites_e": {"In1": 2.0, "In2": 1.96, "In3": 1.91}, "mean_basin_volumes_Å3": {"In": 12.4, "O": 14.2}}, "ground_state": {"method": "r²SCAN", "program": "our DFT code", "energy_above_hull_meV_per_atom": 93, "magnetic_order": "none"}, "notes_on_the_results": {"notes": ["The remaining notes are on the crystal's structure and ground state.", "The crystal lies 93 meV per atom above another structure of this formula, a measured one (COD 2310009) in space group Ia-3."]}, "run_times": {"this_property": ["Our DFT code, r²SCAN single point with Bader charges (10 atoms, 7×7×7 k-mesh): 14 s on 4 vCPUs (AMD EPYC)."]}}